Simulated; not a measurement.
{"formula": "PbC12N4H10Cl2", "space_group": "P-1", "property": "relaxed structure and formation energy", "method": {"name": "r²SCAN+rVV10", "program": "our DFT code", "known_error": "On molecular and organic crystals with hydrogen in our tests, none with a Hubbard U, it put 14 formation energies 0.1 eV per atom below their measured enthalpies, and made volumes 5% too small, on average. Its competing phases and elements may have used any of our builds. Put on one zero, their energies agreed within 0.13 meV per atom in nine of ten, but about one magnetic run in fifty ended in another state."}, "notes": ["The values with spin–orbit coupling rest on a further run, with no atom moved. All the others leave it out. In our tests on six compounds, our DFT code and VASP differed by 0.01 eV per atom on average in the coupling's effect on the formation energy.", "The hull is built from a list of measured and predicted phases of these elements, in the same method. Most of those were relaxed by a learned potential and then loosely by DFT, which in a few left the potential's cell as it was.", "Without spin–orbit coupling, which lowers free atoms of Tl, Pb, Bi and Po, the cohesive energy is too high.", "The formation energy leaves out zero-point energy, which matters with so much hydrogen.", "An organic compound can lie far above the hull and still keep, since its bonds change only over high barriers.", "A label such as C1 counts that element's sites, in the structure's order.", "The formation energy is relative to fcc Pb, graphite, N₂ molecules, H₂ molecules and Cl₂ molecules.", "Our list of phases has no other structure of this formula, so none was compared.", "Without spin–orbit coupling, the gap in r²SCAN+rVV10 of a halide of Tl or Pb is typically about 10% too narrow."], "values": {"formation_energy_eV_per_atom": -0.074, "energy_above_hull_meV_per_atom": 258, "cohesive_energy_eV_per_atom": 4.93, "band_gap_eV": 2.01, "gap_is_direct": false, "least_direct_gap_eV": 2.03, "density_g_per_cm3": 2.24, "volume_Å3_per_atom": 12.46, "magnetic_order": "none", "formation_energy_with_spin_orbit_eV_per_atom": -0.063, "band_gap_with_spin_orbit_eV": 1.98, "least_direct_gap_with_spin_orbit_eV": 2.01, "dimensions_of_bonding": 2, "is_polar": false, "nearest_neighbours_Å": {"C–H": 1.08, "C–N": 1.29, "C–C": 1.38, "H–Cl": 2.57, "Pb–N": 2.66}, "neighbours": {"Pb": "2 N at 2.66 Å and 4 Cl (2 at 2.86 and 2 at 2.87 Å) [PbN₂Cl₄ octahedron]", "C1 and C6": "1 H at 1.08 Å and 2 C at 1.38 to 1.40 Å (C–C–C 119°)", "C2, C4 and C5": "1 H at 1.09 Å, 1 N at 1.29 to 1.34 Å and 1 C at 1.38 to 1.46 Å (N–C–C 120 to 123°)", "C3": "3 C (2 at 1.40 and 1 at 1.46 Å)", "N1": "2 C at 1.34 Å (119° apart) and 1 Pb at 2.66 Å", "N2": "1 C at 1.29 Å and 1 N at 1.38 Å (C–N–N 112°)", "H1, H2, H3, H4 and H5": "1 C at 1.08 to 1.09 Å", "Cl": "1 H at 2.57 Å (bonded to another atom) and 2 Pb at 2.86 and 2.87 Å (Pb–Cl–Pb 89°)"}, "lowest_mixture_of_other_formulas": [{"formula": "NH4Cl", "space_group": "P-43m", "share_of_atoms": 0.414, "formation_energy_eV_per_atom": -0.706, "structure_is_from": "the Materials Project"}, {"formula": "C", "share_of_atoms": 0.379}, {"formula": "C3H6N6", "space_group": "P2_1/c", "share_of_atoms": 0.172, "formation_energy_eV_per_atom": -0.23}, {"formula": "Pb", "share_of_atoms": 0.035}], "energy_above_that_mixture_meV_per_atom": 258}, "measured": ["Measured at 100 K: a = 4.072 Å, b = 8.784 Å, c = 10.982 Å, α = 110.28°, β = 95.38° and γ = 90.37° (Hashemi and Morsali, RSC Adv., 2014; COD 7235559). The relaxed volume is 1.4% smaller. In the measured cell, the relaxed fractional coordinates put every atom but H within 0.09 Å of its measured place, and every H within 0.17 Å. A measured place of H is often rough, above all where it was found with X-rays, which hardly see H and put it too near the atom that it is bonded to.", "Measured: volume 12.64 Å³/atom (100 K, diffraction)."], "structure": {"cell": {"a": 4.014, "b": 8.847, "c": 10.913, "alpha": 110.56, "beta": 94.69, "gamma": 90.06}, "sites": [["Pb", "1a", 0, 0, 0], ["C", "2i", 0.0352, 0.4098, 0.803], ["C", "2i", 0.0889, 0.3062, 0.8722], ["C", "2i", 0.1731, 0.6421, 0.3138], ["C", "2i", 0.243, 0.5303, 0.383], ["C", "2i", 0.2426, 0.8948, 0.2823], ["C", "2i", 0.312, 0.7992, 0.3574], ["N", "2i", 0.0476, 0.8429, 0.1688], ["N", "2i", 0.4836, 0.5612, 0.4743], ["H", "2i", 0.0927, 0.4183, 0.3524], ["H", "2i", 0.1519, 0.5298, 0.8387], ["H", "2i", 0.2478, 0.3424, 0.964], ["H", "2i", 0.3485, 0.0167, 0.3112], ["H", "2i", 0.475, 0.8431, 0.4476], ["Cl", "2i", 0.4677, 0.7859, 0.8453]], "relaxed_in": "r²SCAN+rVV10", "before_relaxation": {"source": "a measured one from the Crystallography Open Database", "space_group": "P-1", "cell": {"a": 4.072, "b": 8.784, "c": 10.982, "alpha": 110.28, "beta": 95.38, "gamma": 90.37}, "sites": [["Pb", "1a", 0, 0, 0], ["C", "2i", 0.0292, 0.4093, 0.8019], ["C", "2i", 0.0842, 0.3054, 0.8715], ["C", "2i", 0.1791, 0.6415, 0.3126], ["C", "2i", 0.2489, 0.5302, 0.3828], ["C", "2i", 0.2529, 0.8943, 0.2798], ["C", "2i", 0.3204, 0.7984, 0.3543], ["N", "2i", 0.0555, 0.8434, 0.1675], ["N", "2i", 0.4847, 0.5624, 0.4733], ["H", "2i", 0.1173, 0.4329, 0.3609], ["H", "2i", 0.1341, 0.5145, 0.8327], ["H", "2i", 0.2275, 0.3419, 0.9503], ["H", "2i", 0.3504, 0.001, 0.3092], ["H", "2i", 0.462, 0.8388, 0.4334], ["Cl", "2i", 0.4625, 0.7903, 0.8526]]}}, "notes_on_the_results": {"notes": ["DFT reaches this structure both by itself and after a learned potential has taken the relaxation's first steps. No distortion of lower symmetry was looked for, except any that an order of spins or orbitals brings, so the crystal may be unstable against one.", "Through its 2 N and 4 Cl, Pb shares edges with 2 Pb. That count leaves out C.", "The strongest bonds, judged by their lengths, form layers, and the shortest contact between those is H–H at 2.52 Å. Between atoms other than H it is C–Cl at 3.31 Å.", "No moments survive from a start with parallel spins.", "The band gap is indirect, from a point near k = (0.15, 0.27, −0.23) to the zone-boundary point k = (0, 0.5, −0.5). The least direct gap lies at the zone-boundary point k = (0, 0.5, −0.5). Here k is in the reciprocal axes of the conventional cell."]}, "run_times": {"relaxation_and_ground_state": ["The learned potential PET-MAD, first guess at the structure, which DFT may not use (29 atoms): 21 s on 4 vCPUs (AMD EPYC).", "Our DFT code, r²SCAN+rVV10 single point, 3 runs (29 atoms): from 7 s (20 k-points) to 14 s (30 k-points, spin-polarised) on 16 vCPUs (AMD EPYC), summing to 33 s.", "Our DFT code, r²SCAN+rVV10 relaxation, 5 runs (29 atoms): from 9 s (30 k-points, 2 steps) to 32 s (30 k-points, 16 steps) on 16 vCPUs (AMD EPYC), summing to 87 s.", "Our DFT code, r²SCAN+rVV10 single point with band energies, 3 runs (29 atoms, 30 k-points): from 7 s (bands at 15 k-points) to 13 s (bands at 108 k-points) on 16 vCPUs (AMD EPYC), summing to 28 s.", "Our DFT code, r²SCAN+rVV10+SOC single point with band energies (29 atoms, 20 k-points, bands at 14 k-points): 14 s on 16 vCPUs (AMD EPYC).", "Together these used 45 vCPU-minutes."]}}